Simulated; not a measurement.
{"formula": "GeSi3O8", "space_group": "P3_221", "property": "point defect", "of": {"defect": "interstitial Ge"}, "method": {"name": "r²SCAN supercell at one k-point, searched from several starting structures in PBEsol, corrected for its size, and set against HSE06's band edges", "program": "VASP 6.6.1, with our DFT code for the band edges and the permittivity, and pydefect 0.10.1 for the correction", "known_error": "This sort of defect wasn't checked systematically, but donors' levels deeper than 0.1 eV were 0.4 eV from measured ones on average, and anion vacancies' 0.6 eV; formation energies were 0.5 eV off for Schottky and Frenkel pairs, nearly all in halides, and a like calculation of neutral oxygen vacancies was 0.8 eV off."}, "notes": ["Charges from +4 to −2 were calculated, in a supercell of 72 atoms whose images lie 9.9 Å apart. There, at one mean-value k-point, away from Γ, VASP relaxed 26 defect structures with PBEsol, and then, with r²SCAN, the best at each charge that the defect held. A relaxation stops, often at its first step in the second functional, once it is predicted to gain under 4 meV more in the first or 8 meV in the second, and that gain is counted. One that runs out of steps may have up to 50 meV left. The size correction (after Kumagai and Oba) uses a static permittivity of 4.7 to 5.0 by axis.", "Each charge's spin was chosen in PBEsol, at a k-point that splits degenerate levels, so a higher one may be the true one. Only its likeliest places were calculated, so a lower one may have been missed. Only the nearest neighbours are listed, so longer bonds may be left out.", "The remaining notes are on the crystal's structure and ground state.", "The gap in r²SCAN is typically 20 to 30% too narrow, by our tests."], "caution": "Some of these results are doubtful; see the notes after them.", "structure": {"cell": {"a": 9.877, "c": 5.465}, "sites": [["Ge", "3a", 0.2359, 0, "2/3"], ["Si", "3a", 0.7296, 0, "2/3"], ["Si", "6c", 0.232, 0.5026, 0.6811], ["O", "6c", 0.0582, 0.8527, 0.5585], ["O", "6c", 0.0658, 0.3701, 0.5717], ["O", "6c", 0.1408, 0.7072, 0.2306], ["O", "6c", 0.2095, 0.6407, 0.7957]], "relaxed_in": "r²SCAN", "starting_structure": "an ordered model of a disordered alloy, made by putting other elements into a structure from the Materials Project or the Crystallography Open Database and relaxing it with the learned potential PET-OMat"}, "values": {"stable_charges": null, "transition_levels": null, "formation_energy_with_fermi_level_at_valence_band_top_eV": null, "formation_energy_with_fermi_level_in_mid_gap_eV": null}, "ground_state": {"method": "r²SCAN", "program": "our DFT code", "energy_above_hull_meV_per_atom": 22, "magnetic_order": "none"}, "notes_on_the_results": {"notes": ["The band edges are HSE06's, by our DFT code, 7.0 eV apart. Aligned by the mean electrostatic potential, HSE06's valence-band top lies 0.87 eV below r²SCAN's, and its conduction-band bottom 0.35 eV above r²SCAN's, whose gap is 5.75 eV with the supercell's settings. Unless it is said below, a deep level stays put while those edges move, so its depth changes by that edge's shift.", "The defect's levels aren't settled, since at a charge of −2 the whole cell rearranged. Started from the same rearrangement, the perfect supercell gains nothing that matters in PBEsol, so the rearrangement is the defect's own, and reaches too far for this cell.", "The study goes on without counting those runs of the defect, so none of the numbers below is settled. As the Fermi level rises through the gap, the defect's charge goes from +4 to +2, then 0, then −2. (+4/+2) lies 0.29 eV above the valence-band top and 6.68 eV below the conduction-band bottom. It takes more than one electron at once (negative U), and there the charge +3 lies 0.20 eV higher. (+2/0) lies 3.75 eV above the valence-band top and 3.22 eV below the conduction-band bottom. It takes more than one electron at once (negative U), and there the charge +1 lies 0.41 eV higher. (0/−2) lies 5.68 eV above the valence-band top and 1.29 eV below the conduction-band bottom. It takes more than one electron at once (negative U), and there the charge −1 lies 0.39 eV higher.", "At a charge of +2, it has 6 O at 2.20 to 2.56 Å. At a charge of +4, it has 5 O at 1.77 to 2.02 Å, and one Si atom has moved 1.4 Å away from it. At a charge of 0, it has 1 O at 1.82 Å, and 2 O atoms have moved 0.8 Å away from it. At a charge of −2, it has 1 O at 1.88 Å, and one O atom has moved 2.3 Å off its site.", "Formation energy, not settled: 3.61 eV with the Fermi level in mid-gap (−3.95 eV at the valence-band top and 1.55 eV at the conduction-band bottom), under the conditions of growth that favour the defect most, with a chemical potential, counted from the element at 0 K, of 0.00 eV for Ge, in equilibrium with elemental Ge. Under the conditions that favour it least, it costs 3.25 eV more. Where the energy is below zero, the defect would form until it had moved the Fermi level. These energies put the crystal 22 meV per atom above its competing phases of other formulas, which is within the functional's error, so it is taken as level with them, which narrows the chemical potentials' range or fixes them.", "At a charge of +1 the defect can capture an electron from the conduction-band bottom, which frees 3.63 eV. Its luminescence isn't settled, since its levels aren't, so these numbers are only for information. The atoms then move, by 3.2 amu^½ Å in mass-weighted distance, and give 1.28 eV to phonons, so the emission peaks at 2.35 eV. Of that relaxation, 0.36 eV is the correction for the cell's size, mostly for the ions' polarisation beyond it. The motion and its forces are only those within the cell. By the forces that set off that motion, the phonons' mean energy is 80 meV, and so the Huang–Rhys factor is 16. That makes the band 0.75 eV wide at half its height in the cold, and 0.79 eV at 300 K. The two states' parabolas cross 1.1 eV up, which is the classical barrier to capture without light. Any error in HSE06's gap passes into these energies. This capture is at the level (+1/0), 3.34 eV above the valence-band top and 3.63 eV below the conduction-band bottom. That isn't among the levels above, since the state at a charge of +1 misses being stable by 0.41 eV where it comes nearest. In that state, with one unpaired electron and 75% of the atoms' spin on two Ge and two O, it has 1 O at 1.80 Å.", "At a charge of −2 at least one starting structure didn't settle, or rearranged the whole cell, and is left out. That near the valence-band top, and at so high a charge, (+4/+2) may not lie in the gap at all, given the error of the correction for the cell's size.", "These further numbers aren't settled. Another state at a charge of −2 isn't counted, since the whole cell rearranged. If it is counted, then by r²SCAN's own states, at +4, +3, +2, +1, 0, −1 and −2, (0/−2) lies 1.54 eV below the conduction-band bottom."]}, "run_times": {"this_property": ["Our DFT code, r²SCAN single point (36 atoms, 36 k-points): 25 s on 4 vCPUs (AMD EPYC).", "Our DFT code, HSE06 single point with band energies (36 atoms, 16 k-points, bands at 1 k-point): 73 s on 16 vCPUs (AMD EPYC).", "Our DFT code, r²SCAN single point with band energies (36 atoms, 45 k-points, bands at 4 k-points): 38 s on 4 vCPUs (AMD EPYC).", "Our DFT code, r²SCAN DFPT Γ-point phonons, permittivity and Born charges with their ground state (36 atoms, 36 k-points, 36-point k-mesh for the density and further k-points of its own for the field's response): 1.9 min on 16 vCPUs (AMD EPYC).", "pydefect, finite-size charge corrections, 31 runs: 2 to 3 s each on 4 vCPUs (AMD EPYC), summing to 85 s.", "Its runs, timed or not, include those on the perfect crystal, and any on an element, but not those behind its hull of competing phases."]}}